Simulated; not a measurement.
{"layers_of": "N(CH3)3", "formula": "C3H9N", "series": "Only the coverage changes.", "face": "Ir(111)", "about": "Part of a network of reactions for the thermal atomic layer deposition of Ir on itself. The slab was cut from the crystal at rev-vdW-DF2's lattice (a = 3.859 Å), and is 11.1 Å thick, with its lowest 67% of atoms held. In rev-vdW-DF2's tests of this slab with Cl, CO and an adatom, a finer k-mesh than the energies' moved an energy of adsorption by up to 0.02 eV (1.0%), a wider cell (where the site was the same) by 0.05 eV (2.3%), and more held layers by 0.06 eV (2.9%), where the percentages are of those energies' mean size.", "method": "Plane-wave PAW DFT in our DFT code. rev-vdW-DF2 made the structures and vibrations, from starts that learned potentials proposed, and r²SCAN+rVV10, optB88-vdW and RPBE are single points on those structures. optB88-vdW is close kin to rev-vdW-DF2, so their agreement shows little. RPBE has no dispersion, so it binds large fragments too weakly, to the slab and to each other. A star marks what is adsorbed. Energies are electronic, with no zero-point energy unless they say so. PET-MAD ran with D3 dispersion. The slab is Ir96, with its lowest 64 atoms held, in a cell of 1.03 nm² by 27.5 Å, with a dipole correction. Its k-mesh is 2×2 shifted for structures and 3×3 shifted for energies, which are extrapolated from a Gaussian smearing of 0.2 eV. Each energy had a search for lower electronic states. rev-vdW-DF2's also tested for a magnet, and the other methods have spin only where it found one. Each layer is the lowest that was found with every copy whole and touching the slab, and with no atom of the slab over about 1.8 Å from its site. It has to repeat with the cell, so an order that doesn't fit is missed. Copies may not come within bonding distance, of about 1.25 single bonds, except by metal, Si or B atoms, or as bare P. Nothing here tests a layer against breaking up, or against a compound of the film.", "known_errors": ["Against 9 binding energies of H, O and small molecules on Ru, Rh and Ir, derived from measurements, the mean absolute error was 0.33 eV (29% of the mean size) in rev-vdW-DF2, 0.49 (43%) in r²SCAN+rVV10, 0.33 (29%) in optB88-vdW and 0.29 (25%) in RPBE. In rev-vdW-DF2, all of them were too strong. RPBE's error is mostly that of NH₃ and two alkanes, which it binds too weakly or not at all. In rev-vdW-DF2, 7 differences between them of over 0.2 eV (0.61 on average) were 25% off, and 100% had the right sign. So rev-vdW-DF2 missed our pass mark (0.2 eV and 25%, with differences under 50% off and 85% right in sign). Trends between faces are barely tested. No measured case had a halogen, a precursor or a large ligand, or was on Mo or a compound.", "Against the 7 densest layers seen in vacuum on Ru and Rh, the mean absolute error was 0.10 of a layer (17% of the mean size) in rev-vdW-DF2, 0.14 (23%) in r²SCAN+rVV10, 0.10 (17%) in optB88-vdW and 0.08 (14%) in RPBE. Ours end where one more molecule binds by under 30 kT, partly at assumed temperatures, and Cl's and Br's were 56% and 31% too dense in rev-vdW-DF2, though slow sticking may limit the measured ones. Against 2 measured falls of binding with coverage on Ru, the mean absolute error was 0.18 eV (41% of the mean size) in rev-vdW-DF2, 0.15 (34%) in r²SCAN+rVV10, 0.18 (40%) in optB88-vdW and 0.07 (16%) in RPBE. So rev-vdW-DF2 met our pass mark (20% in the layers, and 0.2 eV and 50% in the falls). No measured case was of a large ligand, or on Mo or a compound.", "For 42 random fragments and faces, a search twice as long from another seed differed by 0.010 eV a copy on average over 216 counts (4% of their mean change with coverage), and 0.24 at worst, where no atom of the slab had moved by over 0.8 Å. Where one had, it was 0.037 eV a copy on average over 69 counts (11% of their mean change with coverage), and 0.23 at worst.", "In 54 random cases with no spin in the narrower cells, VASP's r²SCAN+rVV10 gave the changes in a copy's mean energy with coverage within 0.011 eV of this program's on average (2.4% of their mean size), and 0.05 eV at worst."], "search": "At each count the learned potential PET-MAD began 64 to 96 relaxations, of ordered and random arrangements and of changes to the lowest. Another learned potential also ranked the lowest, with short anneals. DFT relaxed up to 4 of each count, and a lower one may exist.", "reaction": "N(CH3)3(g) → N(CH3)3*", "how_to_read": "A further copy's energy is the mean for those added since the row before. Structures have z from the clean slab's highest atom, and leave out H. Distances between copies leave out H.", "clean_face_in_rev-vdW-DF2": {"sides_Å": [[10.91, 0.0], [-5.46, 9.45]], "repeats_of_its_smallest_cell": 16, "work_function_eV": 5.75, "highest_atoms_Å": "Ir 0.00 0.00 -2.18; Ir -1.36 2.36 -2.18; Ir -2.72 4.72 -2.18; Ir -4.09 7.09 -2.18; Ir 2.73 0.00 -2.18; Ir 1.37 2.36 -2.18; Ir 0.00 4.72 -2.18; Ir -1.36 7.09 -2.18; Ir 5.46 0.00 -2.18; Ir 4.10 2.36 -2.18; Ir 2.73 4.72 -2.18; Ir 1.37 7.09 -2.18; Ir 8.19 0.00 -2.18; Ir 6.83 2.36 -2.18; Ir 5.46 4.72 -2.18; Ir 4.10 7.09 -2.18; Ir 0.01 1.57 0.00; Ir -1.35 3.93 0.00; Ir -2.72 6.29 0.00; Ir -4.08 8.66 0.00; Ir 2.74 1.57 0.00; Ir 1.38 3.93 0.00; Ir 0.01 6.29 0.00; Ir -1.35 8.66 0.00; Ir 5.47 1.57 0.00; Ir 4.11 3.93 0.00; Ir 2.74 6.29 0.00; Ir 1.38 8.66 0.00; Ir 8.20 1.57 0.00; Ir 6.83 3.93 0.00; Ir 5.47 6.29 0.00; Ir 4.11 8.66 0.00"}, "layers": [{"copies": 1, "per_nm²": 1.0, "each_further_copy_eV": {"rev-vdW-DF2": -1.42, "r²SCAN+rVV10": -1.71, "optB88-vdW": -1.47, "RPBE": -0.16, "range": "1.55 eV, 130% of their mean size (0.29 eV without RPBE)", "signs": "agree"}, "in_rev-vdW-DF2": {"copies_by_their_bonds": {"N to 1 Ir": 1}, "bonds_to_the_slab_Å": {"N–Ir": "2.26"}, "mean_bader_charge_e": 0.2, "work_function_eV": 4.41, "largest_move_of_a_slab_atom_Å": 0.15, "structure_Å": "C 0.18 4.61 2.96; N 1.38 3.93 2.42; C 1.39 2.54 2.96; C 2.57 4.63 2.96"}}, {"copies": 2, "per_nm²": 1.9, "each_further_copy_eV": {"rev-vdW-DF2": -0.95, "r²SCAN+rVV10": -1.21, "optB88-vdW": -1.03, "RPBE": 0.38, "range": "1.59 eV, 178% of their mean size (0.26 eV without RPBE)", "signs": "differ, but only by RPBE's"}, "mean_of_all_copies_eV": {"rev-vdW-DF2": -1.19, "r²SCAN+rVV10": -1.46, "optB88-vdW": -1.25, "RPBE": 0.11}, "in_rev-vdW-DF2": {"copies_by_their_bonds": {"N to 1 Ir": 2}, "bonds_to_the_slab_Å": {"N–Ir": "2.31"}, "to_the_nearest_other_copy_Å": "3.92", "mean_bader_charge_e": 0.14, "work_function_eV": 3.59, "largest_move_of_a_slab_atom_Å": 0.15, "structure_Å": "C 4.45 6.93 3.04; N 5.50 6.07 2.45; C 6.82 6.48 3.00; C 5.25 4.69 2.92; C 0.23 3.18 2.92; N -0.02 1.80 2.45; C 1.04 0.94 3.04; C -1.33 1.38 3.01"}}, {"copies": 3, "per_nm²": 2.9, "each_further_copy_eV": {"rev-vdW-DF2": -0.56, "r²SCAN+rVV10": -0.76, "optB88-vdW": -0.68, "RPBE": 0.86, "range": "1.62 eV, 227% of their mean size (0.20 eV without RPBE)", "signs": "differ, but only by RPBE's"}, "mean_of_all_copies_eV": {"rev-vdW-DF2": -0.98, "r²SCAN+rVV10": -1.23, "optB88-vdW": -1.06, "RPBE": 0.36}, "in_rev-vdW-DF2": {"copies_by_their_bonds": {"N to 1 Ir": 3}, "bonds_to_the_slab_Å": {"N–Ir": "2.40 to 2.41"}, "to_the_nearest_other_copy_Å": "3.63", "mean_bader_charge_e": 0.1, "work_function_eV": 3.13, "largest_move_of_a_slab_atom_Å": 0.14, "structure_Å": "C 5.48 5.10 2.92; N 4.30 4.31 2.51; C 3.10 5.00 3.02; C 4.42 2.99 3.15; C 0.66 2.31 3.15; N -0.42 1.55 2.51; C -1.69 2.17 2.92; C -0.42 0.17 3.02; C 0.08 8.99 3.01; N -1.12 8.30 2.51; C -1.02 6.88 2.91; C -2.32 8.86 3.15"}}, {"copies": 4, "per_nm²": 3.9, "each_further_copy_eV": {"rev-vdW-DF2": -0.15, "r²SCAN+rVV10": -0.48, "optB88-vdW": -0.26, "RPBE": 1.92, "range": "2.40 eV, 342% of their mean size (0.33 eV without RPBE)", "signs": "differ, but only by RPBE's"}, "mean_of_all_copies_eV": {"rev-vdW-DF2": -0.77, "r²SCAN+rVV10": -1.04, "optB88-vdW": -0.86, "RPBE": 0.75}, "in_rev-vdW-DF2": {"copies_by_their_bonds": {"N to 1 Ir": 4}, "bonds_to_the_slab_Å": {"N–Ir": "2.40"}, "to_the_nearest_other_copy_Å": "3.45", "mean_bader_charge_e": 0.08, "work_function_eV": 2.81, "largest_move_of_a_slab_atom_Å": 0.13, "structure_Å": "C -2.12 9.77 3.06; N -1.34 8.65 2.53; C -1.91 7.40 3.05; C 0.03 8.77 3.04; C 6.28 2.68 3.05; N 6.85 3.92 2.53; C 6.07 5.05 3.06; C 8.22 4.04 3.04; C 0.82 2.68 3.05; N 1.39 3.92 2.53; C 0.61 5.04 3.06; C 2.76 4.04 3.04; C 3.55 7.41 3.05; N 4.12 8.65 2.54; C 3.34 9.77 3.06; C 5.49 8.77 3.04"}}], "denser_layers": "With 5 copies PET-MAD's relaxations left no such layer: a copy rose out of contact with the slab (29 starts); two copies came within bonding distance (3 starts). DFT didn't try that count. So the last row is where the search ended, and a real layer may saturate before or after it.", "whether_the_methods_agree_on_further_copies": {"margin_eV": 0.05, "on_each_member's_sign": {"agree": 1, "disagree": 3}, "on_each_pair's_order": {"agree": 6, "disagree": 0}}, "run_times": ["a search for a fragment's layers with the learned potential PET-MAD (174 atoms): 1,753 s on 16 vCPUs (AMD EPYC).", "anneals by molecular dynamics, and relaxations with a learned potential, and not DFT, 4 runs (109 to 148 atoms): 97 to 141 s each on one shared H100.", "relaxations with a learned potential, and not DFT, 4 runs (109 to 148 atoms): 1 to 2 s each on one shared H100.", "rev-vdW-DF2 relaxation of a slab in our DFT code, 16 runs (96 to 148 atoms): 58 to 286 s each on 16 vCPUs (AMD EPYC).", "rev-vdW-DF2 single point on a slab in our DFT code, with a search for lower electronic states, 6 runs (96 to 148 atoms): 30 to 593 s each on 16 vCPUs (AMD EPYC).", "r²SCAN+rVV10 single point on a slab in our DFT code, with a search for lower electronic states, 5 runs (96 to 148 atoms): 206 to 268 s each on 16 vCPUs (AMD EPYC).", "optB88-vdW single point on a slab in our DFT code, with a search for lower electronic states, 5 runs (96 to 148 atoms): 52 to 83 s each on 16 vCPUs (AMD EPYC).", "RPBE single point on a slab in our DFT code, with a search for lower electronic states, 5 runs (96 to 148 atoms): 39 to 87 s each on 16 vCPUs (AMD EPYC)."]}